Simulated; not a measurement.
{"series": "Exchange of hydroxide, oxide or water for L, with a charge of 0, to give Hf(IV) with 2 × L, at a net charge of −2", "what_changes": "the ligand L", "about": "These values are gathered from the members' own records, and the series may have further members that aren't given here. A pair of members is compared in the methods that have both. The methods disagree on it if two put it in opposite orders, each by more than any stated margin, and it's otherwise too close to tell if one is within that margin. Signs are counted likewise. A percentage is null where the mean size is within the margin. Agreement between methods doesn't show that they're right.", "quantities": [{"quantity": "log₁₀ K of exchange, with 12 outer waters", "methods_and_checks": ["Single points in def2-TZVPD and SMD water, with any CCSD(T) in a local approximation (DLPNO) and near its basis limit, on B3LYP-D4's structures and vibrations of the lowest forms that a learned potential proposed, at 25 °C. Any CCSD(T) has ωB97M-V's outer waters. All methods share their arrangements, which scatter by about 6 kJ/mol a solute, so small differences between members may be chance. We found too few measured constants of this sort to check it. As a rough guide, this is the check of our binding constants. Against 553 binding constants that were measured, or follow from measured constants, ωB97M-V's values with 12 outer waters were 2.5 powers of ten off on average (50% of their mean size), with a mean error of +1.8."], "members": [{"member": "acetate, as C₂H₄O₂", "note": "[Hf(C₂H₃O₂)(OH)₅]²⁻ + C₂H₄O₂ ⇌ [Hf(C₂H₃O₂)₂(OH)₄]²⁻ + H₂O.", "ωB97M-V": 4.8, "PBE0-D3(BJ)": 4.1, "r²SCAN-D4": 3.8, "CCSD(T)": 4.7}, {"member": "catecholate, as C₆H₆O₂", "note": "[Hf(C₆H₄O₂)(OH)₄]²⁻ + C₆H₆O₂ ⇌ [Hf(C₆H₄O₂)₂(OH)₂]²⁻ + 2 H₂O.", "ωB97M-V": 7.1, "PBE0-D3(BJ)": 9.2, "r²SCAN-D4": 7.5}, {"member": "fluoride, as HF", "note": "[HfF(OH)₅]²⁻ + HF ⇌ [HfF₂(OH)₄]²⁻ + H₂O.", "ωB97M-V": 7.9, "PBE0-D3(BJ)": 7.8, "r²SCAN-D4": 6.6, "CCSD(T)": 7.6}, {"member": "glycinate, as C₂H₅NO₂", "note": "[Hf(C₂H₄NO₂)(OH)₅]²⁻ + C₂H₅NO₂ ⇌ [Hf(C₂H₄NO₂)₂(OH)₄]²⁻ + H₂O.", "ωB97M-V": -0.4, "PBE0-D3(BJ)": -1.1, "r²SCAN-D4": -1.8}, {"member": "malonate, as C₃H₄O₄", "note": "[Hf(C₃H₂O₄)(OH)₄]²⁻ + C₃H₄O₄ ⇌ [Hf(C₃H₂O₄)₂(OH)₂]²⁻ + 2 H₂O.", "ωB97M-V": 9.3, "PBE0-D3(BJ)": 9.2, "r²SCAN-D4": 7.6}, {"member": "oxalate, as C₂H₂O₄", "note": "[Hf(C₂O₄)(OH)₄]²⁻ + C₂H₂O₄ ⇌ [Hf(C₂O₄)₂(OH)₂(H₂O)]²⁻ + H₂O.", "ωB97M-V": 18.1, "PBE0-D3(BJ)": 16.9, "r²SCAN-D4": 16.6, "CCSD(T)": 17.9}, {"member": "peroxide, as H₂O₂", "note": "[Hf(O₂)(OH)₄(H₂O)]²⁻ + H₂O₂ ⇌ [Hf(HO₂)(O₂)(OH)₃(H₂O)]²⁻ + H₂O.", "ωB97M-V": 2.3, "PBE0-D3(BJ)": 2.6, "r²SCAN-D4": 1.9, "CCSD(T)": 2.6}, {"member": "phosphate, as H₃PO₄", "note": "[Hf(HPO₄)(OH)₄(H₂O)]²⁻ + H₃PO₄ ⇌ [Hf(HPO₄)(H₂PO₄)(OH)₃(H₂O)]²⁻ + H₂O.", "ωB97M-V": 6.4, "PBE0-D3(BJ)": 5.9, "r²SCAN-D4": 4.4}, {"member": "silicate, as H₄SiO₄", "note": "[Hf(H₃SiO₄)(OH)₅]²⁻ + H₄SiO₄ ⇌ [Hf(H₃SiO₄)₂(OH)₄]²⁻ + H₂O.", "ωB97M-V": 5.3, "PBE0-D3(BJ)": 4.8, "r²SCAN-D4": 4.0}], "agreement": {"margin": 0.5, "all methods": {"on_each_member's_sign": {"agree": 8, "disagree": 0, "too_close_to_tell": 1}, "on_each_pair's_order": {"agree": 32, "disagree": 1, "too_close_to_tell": 3}}, "PBE0-D3(BJ) against ωB97M-V": {"on_each_member's_sign": {"agree": 8, "disagree": 0, "too_close_to_tell": 1}, "on_each_pair's_order": {"agree": 33, "disagree": 1, "too_close_to_tell": 2}, "mean_difference": -0.156, "mean_absolute_difference_as_percent_of_the_mean_size": 10.1, "mean_absolute_difference_in_changes_between_members_as_percent_of_their_mean_size": 17.3}, "r²SCAN-D4 against ωB97M-V": {"on_each_member's_sign": {"agree": 8, "disagree": 0, "too_close_to_tell": 1}, "on_each_pair's_order": {"agree": 32, "disagree": 1, "too_close_to_tell": 3}, "mean_difference": -1.13, "mean_absolute_difference_as_percent_of_the_mean_size": 17.9, "mean_absolute_difference_in_changes_between_members_as_percent_of_their_mean_size": 14.2}, "CCSD(T) against ωB97M-V": {"on_each_member's_sign": {"agree": 4, "disagree": 0}, "on_each_pair's_order": {"agree": 6, "disagree": 0}, "mean_difference": -0.075, "mean_absolute_difference_as_percent_of_the_mean_size": 2.7, "mean_absolute_difference_in_changes_between_members_as_percent_of_their_mean_size": 3.8}}}, {"quantity": "log₁₀ K of exchange, with no outer waters", "methods_and_checks": ["Single points in def2-TZVPD and SMD water, with any CCSD(T) in a local approximation (DLPNO) and near its basis limit, on B3LYP-D4's structures and vibrations of the lowest forms that a learned potential proposed, at 25 °C. Each species' form was chosen by ωB97M-V, allowing for outer waters, and so needn't be its lowest without them, or in another method. We found too few measured constants of this sort to check it. As a rough guide, this is the check of our binding constants. Against 553 binding constants that were measured, or follow from measured constants, ωB97M-V's values with no outer waters were 9.3 powers of ten off on average (185% of their mean size), with a mean error of +9.3."], "members": [{"member": "acetate, as C₂H₄O₂", "note": "[Hf(C₂H₃O₂)(OH)₅]²⁻ + C₂H₄O₂ ⇌ [Hf(C₂H₃O₂)₂(OH)₄]²⁻ + H₂O.", "ωB97M-V": 5.3, "PBE0-D3(BJ)": 5.5, "r²SCAN-D4": 5.2, "LC-ωPBE-D3(BJ)": 5.6, "CCSD(T)": 5.1}, {"member": "catecholate, as C₆H₆O₂", "note": "[Hf(C₆H₄O₂)(OH)₄]²⁻ + C₆H₆O₂ ⇌ [Hf(C₆H₄O₂)₂(OH)₂]²⁻ + 2 H₂O.", "ωB97M-V": 9.4, "PBE0-D3(BJ)": 10.3, "r²SCAN-D4": 10.1, "LC-ωPBE-D3(BJ)": 9.8}, {"member": "fluoride, as HF", "note": "[HfF(OH)₅]²⁻ + HF ⇌ [HfF₂(OH)₄]²⁻ + H₂O.", "ωB97M-V": 13.4, "PBE0-D3(BJ)": 13.5, "r²SCAN-D4": 13.9, "LC-ωPBE-D3(BJ)": 13.9, "CCSD(T)": 13.2}, {"member": "glycinate, as C₂H₅NO₂", "note": "[Hf(C₂H₄NO₂)(OH)₅]²⁻ + C₂H₅NO₂ ⇌ [Hf(C₂H₄NO₂)₂(OH)₄]²⁻ + H₂O.", "ωB97M-V": 3.2, "PBE0-D3(BJ)": 3.4, "r²SCAN-D4": 2.5, "LC-ωPBE-D3(BJ)": 3.3}, {"member": "malonate, as C₃H₄O₄", "note": "[Hf(C₃H₂O₄)(OH)₄]²⁻ + C₃H₄O₄ ⇌ [Hf(C₃H₂O₄)₂(OH)₂]²⁻ + 2 H₂O.", "ωB97M-V": 15.0, "PBE0-D3(BJ)": 15.9, "r²SCAN-D4": 15.1, "LC-ωPBE-D3(BJ)": 15.9}, {"member": "oxalate, as C₂H₂O₄", "note": "[Hf(C₂O₄)(OH)₄]²⁻ + C₂H₂O₄ ⇌ [Hf(C₂O₄)₂(OH)₂(H₂O)]²⁻ + H₂O.", "ωB97M-V": 18.8, "PBE0-D3(BJ)": 18.0, "r²SCAN-D4": 18.4, "LC-ωPBE-D3(BJ)": 18.6, "CCSD(T)": 18.5}, {"member": "peroxide, as H₂O₂", "note": "[Hf(O₂)(OH)₄(H₂O)]²⁻ + H₂O₂ ⇌ [Hf(HO₂)(O₂)(OH)₃(H₂O)]²⁻ + H₂O.", "ωB97M-V": 2.3, "PBE0-D3(BJ)": 2.7, "r²SCAN-D4": 3.7, "LC-ωPBE-D3(BJ)": 2.0, "CCSD(T)": 2.6}, {"member": "phosphate, as H₃PO₄", "note": "[Hf(HPO₄)(OH)₄(H₂O)]²⁻ + H₃PO₄ ⇌ [Hf(HPO₄)(H₂PO₄)(OH)₃(H₂O)]²⁻ + H₂O.", "ωB97M-V": 14.2, "PBE0-D3(BJ)": 14.8, "r²SCAN-D4": 14.4, "LC-ωPBE-D3(BJ)": 15.1}, {"member": "silicate, as H₄SiO₄", "note": "[Hf(H₃SiO₄)(OH)₅]²⁻ + H₄SiO₄ ⇌ [Hf(H₃SiO₄)₂(OH)₄]²⁻ + H₂O.", "ωB97M-V": 7.0, "PBE0-D3(BJ)": 7.6, "r²SCAN-D4": 7.6, "LC-ωPBE-D3(BJ)": 7.5}], "agreement": {"margin": 0.5, "all methods": {"on_each_member's_sign": {"agree": 9, "disagree": 0}, "on_each_pair's_order": {"agree": 34, "disagree": 1, "too_close_to_tell": 1}}, "PBE0-D3(BJ) against ωB97M-V": {"on_each_member's_sign": {"agree": 9, "disagree": 0}, "on_each_pair's_order": {"agree": 36, "disagree": 0}, "mean_difference": 0.344, "mean_absolute_difference_as_percent_of_the_mean_size": 5.3, "mean_absolute_difference_in_changes_between_members_as_percent_of_their_mean_size": 8.3}, "r²SCAN-D4 against ωB97M-V": {"on_each_member's_sign": {"agree": 9, "disagree": 0}, "on_each_pair's_order": {"agree": 34, "disagree": 1, "too_close_to_tell": 1}, "mean_difference": 0.256, "mean_absolute_difference_as_percent_of_the_mean_size": 5.3, "mean_absolute_difference_in_changes_between_members_as_percent_of_their_mean_size": 10.7}, "LC-ωPBE-D3(BJ) against ωB97M-V": {"on_each_member's_sign": {"agree": 9, "disagree": 0}, "on_each_pair's_order": {"agree": 36, "disagree": 0}, "mean_difference": 0.344, "mean_absolute_difference_as_percent_of_the_mean_size": 4.6, "mean_absolute_difference_in_changes_between_members_as_percent_of_their_mean_size": 7.2}, "CCSD(T) against ωB97M-V": {"on_each_member's_sign": {"agree": 4, "disagree": 0}, "on_each_pair's_order": {"agree": 6, "disagree": 0}, "mean_difference": -0.1, "mean_absolute_difference_as_percent_of_the_mean_size": 2.5, "mean_absolute_difference_in_changes_between_members_as_percent_of_their_mean_size": 3.1}}}, {"quantity": "the product's shortest bond from the centre to that ligand, in Å", "methods_and_checks": ["B3LYP-D4 in C-PCM water, with no outer waters. Each species' form was chosen by ωB97M-V, allowing for outer waters, and so needn't be its lowest without them, or in another method."], "members": [{"member": "acetate, as C₂H₄O₂", "note": "In [Hf(C₂H₃O₂)₂(OH)₄]²⁻.", "B3LYP-D4": 2.226}, {"member": "catecholate, as C₆H₆O₂", "note": "In [Hf(C₆H₄O₂)₂(OH)₂]²⁻.", "B3LYP-D4": 2.137}, {"member": "fluoride, as HF", "note": "In [HfF₂(OH)₄]²⁻.", "B3LYP-D4": 2.068}, {"member": "glycinate, as C₂H₅NO₂", "note": "In [Hf(C₂H₄NO₂)₂(OH)₄]²⁻.", "B3LYP-D4": 2.317}, {"member": "malonate, as C₃H₄O₄", "note": "In [Hf(C₃H₂O₄)₂(OH)₂]²⁻.", "B3LYP-D4": 2.129}, {"member": "oxalate, as C₂H₂O₄", "note": "In [Hf(C₂O₄)₂(OH)₂(H₂O)]²⁻.", "B3LYP-D4": 2.181}, {"member": "peroxide, as H₂O₂", "note": "In [Hf(HO₂)(O₂)(OH)₃(H₂O)]²⁻.", "B3LYP-D4": 2.075}, {"member": "phosphate, as H₃PO₄", "note": "In [Hf(HPO₄)(H₂PO₄)(OH)₃(H₂O)]²⁻.", "B3LYP-D4": 2.11}, {"member": "silicate, as H₄SiO₄", "note": "In [Hf(H₃SiO₄)₂(OH)₄]²⁻.", "B3LYP-D4": 2.114}]}]}